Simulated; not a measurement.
{"fragment": "Si2H6", "formula": "Si2H6", "covered_by": "acac*, 3 in the cell, or 1.9 a nm²", "abbreviations": {"acac": "acetylacetonate, C5H7O2"}, "face": "Rh(111)", "about": "Part of a network of reactions for the thermal atomic layer deposition of Rh on itself. The slab was cut from the crystal at rev-vdW-DF2's lattice (a = 3.811 Å), and is 6.6 Å thick, with its lowest 50% of atoms held. In rev-vdW-DF2's tests of this slab with Cl, CO and an adatom, a finer k-mesh than the energies' moved an energy of adsorption by up to 0.01 eV (0.6%), a wider cell (where the site was the same) by 0.04 eV (2.1%), and more held layers by 0.06 eV (3.0%), where the percentages are of those energies' mean size. The clean slab has no moment in rev-vdW-DF2, but r²SCAN+rVV10 has a magnetic state that is 3 meV an atom lower, which isn't used.", "method": "Plane-wave PAW DFT in our DFT code. rev-vdW-DF2 made the structures and vibrations, from starts that learned potentials proposed, and r²SCAN+rVV10, optB88-vdW and RPBE are single points on those structures. optB88-vdW is close kin to rev-vdW-DF2, so their agreement shows little. RPBE has no dispersion, so it binds large fragments too weakly, to the slab and to each other. A star marks what is adsorbed. Energies are electronic, with no zero-point energy unless they say so. PET-MAD ran with D3 dispersion. The slab is Rh100, with its lowest 50 atoms held, in a cell of 1.57 nm² by 27.5 Å, with a dipole correction. Its k-mesh is 2×2 shifted for structures and 3×3 for energies, which are extrapolated from a Gaussian smearing of 0.2 eV. Each energy had a search for lower electronic states. rev-vdW-DF2's also tested for a magnet, and the other methods have spin only where it found one. In a bond or a structure the slab's atoms are marked (s) and the layer's (l), and z is from the slab's highest atom under the layer alone. Atoms count as bonded within 1.22 times the sum of their covalent radii plus 0.1 Å, and hollows of different stacking aren't told apart. Wavenumbers are with the slab held still, so by the reduced mass the stretch of a bond to one of its atoms is too low, by up to about half where that atom is much the lighter. The layer is held still too, so the stretch of a heavy atom's bond to one of its light atoms can be several times too low. The layer's copies are spectators, and whatever the equation names is added to them. Every structure has that same count, which stay whole on the slab but are arranged anew, and its energy is taken against the layer alone, as its own search arranged it, which needn't be the lowest way. What is added can squeeze the spectators into the rest of a small cell, which can cost more than on a wide face at this coverage. Only a metal atom that is added, bare or in a complex, may bond to spectators, and not if one of its ligands is their like. Any other bond to one counts as another species, and so as another step. Whether such a layer would form, or last at a process's temperature, isn't tested here.", "the_layer_alone_in_rev-vdW-DF2": {"copies_by_their_bonds": {"C to 1 Rh (×3); O to 1 Rh; O to 2 Rh": 3}}, "known_errors": ["Against 9 binding energies of H, O and small molecules on Ru, Rh and Ir, derived from measurements, the mean absolute error was 0.33 eV (29% of the mean size) in rev-vdW-DF2, 0.49 (43%) in r²SCAN+rVV10, 0.33 (29%) in optB88-vdW and 0.29 (25%) in RPBE. In rev-vdW-DF2, all of them were too strong. RPBE's error is mostly that of NH₃ and two alkanes, which it binds too weakly or not at all. In rev-vdW-DF2, 7 differences between them of over 0.2 eV (0.61 on average) were 25% off, and 100% had the right sign. So rev-vdW-DF2 missed our pass mark (0.2 eV and 25%, with differences under 50% off and 85% right in sign). Trends between faces are barely tested. No measured case had a halogen, a precursor or a large ligand, or was on Mo or a compound.", "That check is of clean faces. Among spectators only two values were checked, water's binding among O on Ru and CO's barrier to burning among O on Rh (with 0.44 of a layer, against the measured 0.5), and the mean absolute error was 0.18 eV (20% of the mean size) in rev-vdW-DF2, 0.33 (37%) in r²SCAN+rVV10, 0.18 (21%) in optB88-vdW and 0.27 (30%) in RPBE. These are too few for a pass.", "A lower arrangement may exist. A fragment that is no step's reactant has seldom had such a start.", "Of 161 random states and tops on covered faces, a search twice as long from another seed found one lower by over 0.1 eV for 29 (18%), by 1.12 eV at most, and only a higher one for 25. It found one for 1 of the 2 that had none.", "In 14 random cases with no spin in the narrower cells, VASP's r²SCAN+rVV10 gave the saddles' heights over their two ends within 0.008 eV of this program's on average (1.0% of their mean size), and 0.04 eV at worst."], "search": "The learned potential PET-MAD relaxed 56 starts, and then 32 changes to the lowest. The starts brought the free molecule down onto the layer or into a hole in it, so a lower form may lie behind a barrier. Some were set aside, as it broke up (42 starts); it bonded to a spectator (1 start). Another learned potential relaxed the lowest again. DFT relaxed 4 of the proposed structures.", "reaction": "Si2H6(g) → Si2H6*", "its_energy_eV": {"covered": {"rev-vdW-DF2": -0.27, "r²SCAN+rVV10": -0.3, "optB88-vdW": -0.38, "RPBE": 0.26, "range": "0.64 eV, 212% of their mean size (0.11 eV without RPBE)", "signs": "differ, but only by RPBE's"}}, "in_rev-vdW-DF2": {"bonded": "it lies clear of the slab", "bonds_to_the_slab_Å": "none, and the nearest contact is 4.19 Å", "own_bonds_Å": {"Si1–H2": 1.5, "Si1–H3": 1.49, "Si1–H4": 1.5, "Si1–Si5": 2.35, "Si5–H6": 1.49, "Si5–H7": 1.49, "Si5–H8": 1.5}, "bader_charge_e": 0.01, "bader_charges_e": {"Si1": 1.93, "H2": -0.65, "H3": -0.64, "H4": -0.65, "Si5": 1.95, "H6": -0.65, "H7": -0.64, "H8": -0.65}, "work_function_eV": {"the_layer_alone": 4.37, "with_it": 4.48}, "wavenumbers_cm-1": "36 48 53 79 83 145 205 378 386 418 611 616 815 890 910 919 926 934 2138 2145 2148 2154 2167 2173", "to_the_nearest_spectators_Å": ["H3–H(l) 2.72", "Si1–H(l) 3.06", "Si1–H(l) 3.08"], "structure_Å": "Si1 0.00 0.00 5.30; H2 -1.05 0.64 6.16; H3 -0.17 0.50 3.91; H4 1.34 0.43 5.81; Si5 -0.20 -2.34 5.45; H6 -1.61 -2.76 5.17; H7 0.71 -3.05 4.52; H8 0.12 -2.75 6.85; H(l) -0.50 2.80 2.49; H(l) -2.58 -0.88 3.91; H(l) 1.85 -0.27 2.86"}, "notes": ["On the clean face it relaxed to 2 SiH* + 4 H*.", "Some of the clean face's values are from a cell of another width."], "doubts": ["Some of these results are doubtful; see the notes after them."], "notes_on_the_results": {"doubts": ["In rev-vdW-DF2 1 of 4 starts of Si2H6* didn't stay as they were. The lowest of those became SiH3SiH* + 2 H*, 2.01 eV below the given state, which may be short-lived.", "On PET-MAD 43 of 56 starts of Si2H6* broke up, so it may split where it reaches the slab, as most of those starts put it in a ready hole in the layer. Its state is only the lowest that stayed whole."]}, "run_times": ["a search for a fragment's layers with the learned potential PET-MAD (226 atoms): 5,466 s on 16 vCPUs (AMD EPYC).", "anneals by molecular dynamics, and relaxations with a learned potential, and not DFT (142 atoms): 129 s on one shared H100.", "relaxations with a learned potential, and not DFT, 2 runs (142 to 150 atoms): 2 s each on one shared H100.", "rev-vdW-DF2 relaxation of a slab in our DFT code, 8 runs (142 to 150 atoms): 173 to 1,825 s each on 16 vCPUs (AMD EPYC).", "a run of our DFT code that needed more memory (142 atoms): 953 s on 16 vCPUs (AMD EPYC).", "rev-vdW-DF2 single point on a slab in our DFT code, with a search for lower electronic states (142 atoms): 484 s on 32 vCPUs (AMD EPYC).", "a search for a fragment's poses with the learned potential PET-MAD (108 atoms): 312 s on 16 vCPUs (AMD EPYC).", "a search for a fragment's poses among spectators with the learned potential PET-MAD (150 atoms): 1,280 s on 16 vCPUs (Intel Xeon).", "r²SCAN+rVV10 single point on a slab in our DFT code, with a search for lower electronic states, 2 runs (142 to 150 atoms): 401 to 538 s each on 16 vCPUs (AMD EPYC).", "optB88-vdW single point on a slab in our DFT code, with a search for lower electronic states, 2 runs (142 to 150 atoms): 140 to 348 s each on 16 vCPUs (AMD EPYC).", "RPBE single point on a slab in our DFT code, with a search for lower electronic states, 2 runs (142 to 150 atoms): 102 to 143 s each on 16 vCPUs (AMD EPYC).", "rev-vdW-DF2 single point on a slab in our DFT code, with a search for lower electronic states, 2 runs (142 to 150 atoms): 120 to 1,116 s each on 16 vCPUs (AMD EPYC, Intel Xeon).", "rev-vdW-DF2 force constants of an adsorbate by finite differences in our DFT code, 2 runs (150 atoms): 1,766 to 2,190 s each on 16 vCPUs (Intel Xeon)."]}